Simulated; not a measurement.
{"formula": "HfTi3Ga2", "space_group": "Pmc2_1", "property": "altermagnetism and spin splitting", "method": {"name": "r²SCAN", "program": "dft", "known_error": "Its classing of a given order agreed with a second analysis for all 137 antiferromagnets in our tests, so it is as sure as the calculated order and structure."}, "notes": ["The values leave out spin–orbit coupling.", "The remaining notes are on the crystal's structure and ground state.", "r²SCAN can give a metal moments that are too large, or that the real one lacks, and can choose the wrong order."], "structure": {"cell": {"a": 3.388, "b": 8.528, "c": 7.287}, "sites": [["Hf", "2a", 0, 0.0895, 0], ["Ti", "2a", 0, 0.3337, 0.4342], ["Ti", "2b", 0.5, 0.1726, 0.6697], ["Ti", "2b", 0.5, 0.4148, 0.1009], ["Ga", "2a", 0, 0.3843, 0.803], ["Ga", "2b", 0.5, 0.1224, 0.3021]], "relaxed_in": "r²SCAN", "starting_structure": "a calculated one from the Alexandria database"}, "values": {"is_altermagnet": false, "largest_spin_moment_within_a_sphere_μB": 1.04, "best_other_order_less_best_altermagnet_meV_per_magnetic_atom": -34}, "ground_state": {"method": "r²SCAN", "program": "dft", "energy_above_hull_meV_per_atom": 67, "magnetic_order": "antiferromagnetic"}, "notes_on_the_results": {"notes": ["In the calculated order, spins are opposed in all of the Ti2–Ti2 pairs at 3.39 Å and in all of the Ti3–Ti3 pairs at 3.39 Å. An element's sites are numbered as they come in the structure. The real crystal's pattern can be another.", "It isn't an altermagnet, since a translation takes one spin's atoms to the other's, which makes the two spins' bands the same at every k-point. Of the orders that were searched, the best altermagnet lies 34 meV per magnetic atom higher. That compares the best order of each sort on the structure and k-points of the search's rougher runs, and so leaves out what each gains by relaxing."]}}